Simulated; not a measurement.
{"formula": "Mg2ScTaO6", "space_group": "R3", "property": "surface energy and band edges", "of": {"face": "(1 0 -1 1)", "terminations": ["O, with Sc at 0.45 Å beneath it as cut", "O, with Mg at 0.31 Å beneath it as cut"]}, "method": {"name": "r²SCAN on a slab", "program": "dft"}, "notes": ["The cut breaks 11.7 Mg–O (2.07 to 2.20 Å), 7.8 Sc–O (2.03 to 2.22 Å) and 3.9 Ta–O (2.06 Å) bonds per nm², for the two new faces together.", "The slab's two sides differ, so its energy and stress are their means, and any pair of numbers is in the order of the terminations.", "The slab is bare and stoichiometric. A learned potential (PET-OMat) chose its cut.", "The values leave out spin–orbit coupling.", "The remaining notes are on the crystal's structure and ground state.", "In a wide-gap oxide of Ti, V, Nb, Ta, Mo or W, the gap in r²SCAN is typically 0 to 15% below the measured edge of absorption, by our tests.", "With spin–orbit coupling a gap in r²SCAN is usually too narrow, so it needn't be nearer the real one than the gap without."], "caution": "Some of these results are doubtful; see the notes after them.", "structure": {"cell": {"a": 5.201, "c": 14.052}, "sites": [["Mg", "3a", 0, 0, 0], ["Mg", "3a", 0, 0, 0.499], ["Sc", "3a", 0, 0, 0.7123], ["Ta", "3a", 0, 0, 0.2074], ["O", "9b", 0.0327, 0.3444, 0.2715], ["O", "9b", 0.0408, 0.6709, 0.7756]], "relaxed_in": "r²SCAN", "starting_structure": "a calculated one from the Alexandria database", "slab": {"atoms": 50, "thickness_A": 21.4, "surface_cell": {"a": 5.2, "b": 5.56, "gamma": 117.9}}}, "values": {"mean_surface_energy_J_per_m2": null, "ionisation_energy_eV": null, "electron_affinity_eV": null}, "ground_state": {"method": "r²SCAN", "program": "dft", "energy_above_hull_meV_per_atom": 15, "magnetic_order": "none"}, "notes_on_the_results": {"notes": ["Those differ slightly, which adds to the error of any difference between the runs, and can by itself fail a check.", "As cut, the slab has an electric field inside, from a polar cut or from charge that passes between its sides, and it wasn't relaxed. Another termination of this face needn't have one. Such a field tilts a slab's levels, and makes its energy depend on its thickness. So its figures are unreliable, and none is given as a value."], "on_the_method": {"known_error": "None applies, since it gives no value."}}, "run_times": {"this_property": ["The learned potential PET-OMat, first guess at the structure, which DFT may not use (10 atoms): 10 s on 4 vCPUs (AMD EPYC).", "The learned potential PET-OMat, screening and relaxations of candidate slabs, 6 runs (at most 128 atoms): from 1.7 min (1 face) to 9.6 min (14 faces) on 16 vCPUs (AMD EPYC), summing to 22 min.", "r²SCAN single point, 2 runs (50 atoms, cell with vacuum): 34 s (16 k-points) and 1.8 min (121 k-points) on 16 vCPUs (AMD EPYC).", "r²SCAN single point, 8 runs: from 9 s (10 atoms, 96 k-points) to 40 s (40 atoms, 6 k-points, cell with vacuum) on 4 vCPUs (Intel Xeon), summing to 2.2 min.", "r²SCAN single point, 19 runs: from 15 s (40 atoms, 12 k-points, cell with vacuum) to 5.9 min (100 atoms, 64 k-points, cell with vacuum) on 16 vCPUs, summing to 26 min.", "r²SCAN relaxation in a fixed cell, 2 runs (9 k-points, cell with vacuum): 17 s (40 atoms, 5 steps) and 41 s (60 atoms, 7 steps) on 16 vCPUs (AMD EPYC).", "r²SCAN single point with band energies (60 atoms, 12 k-points, bands at 29 k-points, cell with vacuum): 69 s on 16 vCPUs (Intel Xeon).", "r²SCAN single point with band energies (10 atoms, 4×4×4 k-mesh, bands at 1 k-point): 6 s on 4 vCPUs (Intel Xeon).", "HSE06 single point with band energies (10 atoms, 4×4×4 k-mesh, bands at 5 k-points): 14 s on 16 vCPUs (AMD EPYC).", "HSE06 single point (40 atoms, 6 k-points, cell with vacuum): 50 s on 16 vCPUs (AMD EPYC).", "Together these used 15 vCPU-hours.", "These runs were for 8 cuts of its faces together."]}}